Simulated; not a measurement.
{"formula": "Ni5PdS8", "space_group": "F-43m", "property": "Bader charges", "method": {"name": "r²SCAN, with Bader's analysis of the density", "program": "our DFT code", "known_error": "In our tests on over 100 crystals, our DFT code's and VASP's mean charges of an element differed by 0.01 e in the median, and by about 0.3 e at most, in perchlorates, where our DFT code's match a calculation with all the electrons."}, "notes": ["Sites are numbered by element in the order of the structure's list, and are given only where an element's atoms differ by 0.05 e or more.", "A Bader charge is not an oxidation state: in a salt it's usually smaller, and in an alloy it also counts how the atoms share the space.", "Our own script averages the atoms' charges, and gives any maximum of the density on a bond between two like atoms of a non-metal or metalloid to those atoms.", "Electrons between the atoms, as in an electride, count as an atom's unless the density has a maximum there.", "The remaining notes are on the crystal's structure and ground state.", "Without a U, r²SCAN can turn an insulating sulfide or selenide with moments into a metal, as r²SCAN did GaV₄S₈ in our tests, though most such metals had no gap in HSE06 either."], "caution": "The crystal's structure or ground state is in some doubt; see the notes after the results.", "structure": {"cell": {"a": 9.534}, "sites": [["Ni", "4a", 0, 0, 0], ["Ni", "16e", 0.6249, 0.6249, 0.6249], ["Pd", "4c", 0.25, 0.25, 0.25], ["S", "16e", 0.3889, 0.3889, 0.3889], ["S", "16e", 0.8665, 0.8665, 0.8665]], "relaxed_in": "r²SCAN", "starting_structure": "a calculated one from the Alexandria database"}, "values": {"mean_charges_e": {"Ni": 0.7, "Pd": 0.32, "S": -0.48}, "charges_of_unlike_sites_e": {"Ni1": 0.58, "Ni2": 0.73, "S1": -0.42, "S2": -0.54}, "mean_basin_volumes_Å3": {"Ni": 10.0, "Pd": 18.6, "S": 18.5}}, "ground_state": {"method": "r²SCAN", "program": "our DFT code", "energy_above_hull_meV_per_atom": 32, "magnetic_order": "ferrimagnetic"}, "notes_on_the_results": {"notes": ["The remaining notes are on the crystal's structure and ground state.", "DFT often gives a metal weak moments that the real one lacks, so this one's may not be real."]}, "run_times": {"this_property": ["Our DFT code, r²SCAN single point with Bader charges (14 atoms, 432 k-points, spin-polarised): 2.0 min on 4 vCPUs (AMD EPYC)."]}}